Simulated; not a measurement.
{"material": "amorphous Hf₀.₈Ga₀.₂O₁.₉ on InAlAs₂", "family": "amorphous insulators on silicon, germanium and other cubic channels", "design": {"channel": "InAlAs2", "host": "Hf", "guest": "Ga", "share": 0.2, "nitrogen": 0}, "what": "one cell of amorphous Hf₀.₈Ga₀.₂O₁.₉", "formula": "Ga8Hf32O76", "method": "Quenched from the melt with the learned potential PET-MAD, which also gave the vibrations, and relaxed with its cell in r²SCAN (our DFT code). The gap with vibrations is from one snapshot, so its difference from the gap at rest is noisy. A gap is at Γ. It passes over one filled level for every 20 anions, and up to as many empty ones that are spread over fewer than ten atoms. The optical permittivity is from r²SCAN in VASP.", "check_against_measurements": {"summary": "This method failed its check, against internal photoemission from one group on 12 channels and photoemission from seven groups on silicon. Between channels, a change in the insulator's conduction edge over the channel's valence edge was 0.68 eV off (root mean square), where 0.5 was allowed and predicting no change gives 0.70. A change of insulator was 0.69 eV off for electrons, against 0.64, and 0.87 for holes, against 0.92. Without silica, both were about twice as far off as predicting no change. Against internal photoemission, the conduction edges of insulators other than silica lay 0.5 eV too low on silicon, on average, and 0.5 eV too high on germanium. Barriers for holes were 0.7 eV too high on average, and Al₂O₃'s and HfO₂'s on silicon 0.9 to 2.3 eV too high. Nine of the alloy channels weren't compared, SiGe among them. The channel's gap, which the barrier for electrons subtracts, is unchecked, as are the density, the permittivity and the bonds.", "properties": {}}, "caveats": ["By our own rule, a cell is partly crystallised if its cations' strongest Bragg peak is over half a perfect crystal's. Glassy ones have 0.15 to 0.4 of it, and some lie between.", "The hybrid's gaps of these glasses can miss those of real films by about 2 eV either way. Silica's is 9.9 eV against a measured 8.9 (Afanas'ev and Stesmans, 2000)."], "quench_ps": 13.8, "partly_crystallised": false, "density_g_cm3": 8.476, "optical_permittivity_zz": 4.111, "gap_ev": {"r2scan": 4.157, "hse06": 5.248, "dielectric_dependent_pbe0": 5.93, "dielectric_dependent_pbe0_with_vibrations": 5.502}, "cations": {"Ga": {"anions_around": 4.375, "median_bond_angstrom": 1.891}, "Hf": {"anions_around": 6.562, "median_bond_angstrom": 2.126}}, "largest_force_left_ev_angstrom": 0.249, "structure_from_learned_potential": {"lattice_angstrom": [[11.505, 0.0, 0.0], [0.0, 11.505, 0.0], [0.0, 0.0, 11.505]], "sites_fractional": [["O", 0.7921, 0.471, 0.4907], ["Ga", 0.4851, 0.1648, 0.3307], ["O", 0.2481, 0.2674, 0.7373], ["O", 0.5844, 0.1771, 0.1636], ["Hf", 0.2456, 0.1818, 0.0773], ["O", 0.6053, 0.9295, 0.1207], ["Hf", 0.1243, 0.6877, 0.1976], ["O", 0.5197, 0.3247, 0.3077], ["Hf", 0.3149, 0.6945, 0.9191], ["O", 0.1968, 0.8267, 0.8481], ["O", 0.3728, 0.831, 0.0108], ["Hf", 0.917, 0.4171, 0.5974], ["O", 0.3004, 0.0128, 0.1016], ["Hf", 0.6525, 0.3498, 0.1745], ["O", 0.8519, 0.0528, 0.0933], ["O", 0.5949, 0.326, 0.8441], ["Hf", 0.4259, 0.8984, 0.1859], ["Hf", 0.5717, 0.5008, 0.9125], ["O", 0.368, 0.1927, 0.9504], ["Hf", 0.1363, 0.5269, 0.4339], ["O", 0.332, 0.7959, 0.3098], ["O", 0.2657, 0.6397, 0.0993], ["O", 0.116, 0.7158, 0.3809], ["O", 0.1272, 0.5292, 0.2603], ["O", 0.0312, 0.2721, 0.6402], ["Hf", 0.1531, 0.9299, 0.7036], ["O", 0.8506, 0.2517, 0.5002], ["O", 0.7408, 0.9025, 0.7965], ["Hf", 0.0859, 0.2577, 0.8067], ["O", 0.519, 0.7209, 0.1884], ["O", 0.9816, 0.7937, 0.2259], ["Hf", 0.8687, 0.0204, 0.8373], ["O", 0.0315, 0.5553, 0.5897], ["O", 0.0195, 0.6189, 0.0618], ["O", 0.5187, 0.5507, 0.4827], ["O", 0.1129, 0.2685, 0.9868], ["O", 0.7549, 0.3113, 0.3127], ["Hf", 0.9719, 0.861, 0.3925], ["Hf", 0.1118, 0.4624, 0.9976], ["O", 0.8053, 0.6393, 0.6544], ["O", 0.503, 0.1823, 0.7047], ["Hf", 0.4921, 0.6821, 0.3605], ["Hf", 0.941, 0.1188, 0.5727], ["O", 0.8912, 0.728, 0.476], ["Ga", 0.5281, 0.3471, 0.6893], ["Ga", 0.2407, 0.9279, 0.9792], ["Hf", 0.4251, 0.4002, 0.438], ["O", 0.3808, 0.2173, 0.4608], ["O", 0.674, 0.6739, 0.3634], ["O", 0.0931, 0.1528, 0.4663], ["O", 0.0455, 0.9911, 0.2883], ["Ga", 0.9063, 0.3255, 0.3493], ["O", 0.0064, 0.4071, 0.4318], ["O", 0.1236, 0.8325, 0.0589], ["Hf", 0.9523, 0.2238, 0.0717], ["Ga", 0.1056, 0.1378, 0.3056], ["O", 0.2952, 0.8637, 0.628], ["O", 0.2326, 0.2054, 0.2456], ["O", 0.9536, 0.9066, 0.9378], ["O", 0.8228, 0.3631, 0.7291], ["Ga", 0.6939, 0.2724, 0.4552], ["Hf", 0.6234, 0.0583, 0.7312], ["O", 0.979, 0.2294, 0.2475], ["Hf", 0.8421, 0.5663, 0.048], ["Hf", 0.4678, 0.8454, 0.6684], ["O", 0.7482, 0.4617, 0.9375], ["O", 0.0604, 0.4178, 0.8353], ["O", 0.3887, 0.7059, 0.7599], ["O", 0.5813, 0.3352, 0.5377], ["O", 0.4374, 0.7573, 0.5137], ["O", 0.3908, 0.4162, 0.6204], ["O", 0.005, 0.0413, 0.7215], ["O", 0.7503, 0.4935, 0.1715], ["Hf", 0.3741, 0.5056, 0.1283], ["Hf", 0.7622, 0.3012, 0.8725], ["O", 0.0785, 0.0879, 0.0848], ["O", 0.9205, 0.1901, 0.8884], ["O", 0.4698, 0.9785, 0.7875], ["O", 0.7899, 0.1084, 0.6857], ["O", 0.7943, 0.8942, 0.3071], ["Hf", 0.6847, 0.9627, 0.4323], ["O", 0.3982, 0.532, 0.302], ["Hf", 0.9902, 0.9393, 0.1217], ["Ga", 0.7609, 0.6239, 0.4878], ["O", 0.7926, 0.7243, 0.1006], ["Hf", 0.6807, 0.0787, 0.0706], ["O", 0.1008, 0.8858, 0.5232], ["Hf", 0.0362, 0.7414, 0.9057], ["O", 0.8787, 0.6672, 0.8815], ["O", 0.6319, 0.6611, 0.9147], ["O", 0.8683, 0.9865, 0.4878], ["O", 0.1601, 0.6105, 0.8948], ["Hf", 0.6857, 0.7869, 0.2124], ["O", 0.5483, 0.5069, 0.7384], ["O", 0.5684, 0.8688, 0.3489], ["Hf", 0.2329, 0.2293, 0.5518], ["O", 0.0208, 0.7902, 0.7273], ["O", 0.5307, 0.4334, 0.0805], ["O", 0.4215, 0.0337, 0.285], ["O", 0.9553, 0.4055, 0.059], ["Hf", 0.3512, 0.1298, 0.7951], ["O", 0.267, 0.6205, 0.5278], ["O", 0.2584, 0.3917, 0.0811], ["Ga", 0.9571, 0.6926, 0.6226], ["O", 0.208, 0.0407, 0.8596], ["O", 0.6016, 0.9521, 0.5923], ["Hf", 0.4362, 0.59, 0.6312], ["O", 0.6328, 0.1244, 0.4086], ["O", 0.6985, 0.1052, 0.8945], ["O", 0.2455, 0.0763, 0.6397], ["Hf", 0.2541, 0.7869, 0.4722], ["O", 0.7675, 0.2587, 0.0591], ["O", 0.2415, 0.3906, 0.4555], ["Hf", 0.7281, 0.7251, 0.7919], ["O", 0.406, 0.5505, 0.95], ["O", 0.5925, 0.7255, 0.6758]]}, "structure_after_r2scan": {"lattice_angstrom": [[10.966, -0.54, 0.067], [-0.54, 11.218, 0.339], [0.067, 0.339, 11.96]], "sites_fractional": [["O", 0.7587, 0.4873, 0.5174], ["Ga", 0.4039, 0.1469, 0.32], ["O", 0.2315, 0.348, 0.7363], ["O", 0.575, 0.1407, 0.1593], ["Hf", 0.2743, 0.213, 0.0558], ["O", 0.618, 0.8961, 0.0979], ["Hf", 0.1375, 0.7066, 0.2005], ["O", 0.5179, 0.2897, 0.3121], ["Hf", 0.394, 0.7116, 0.8957], ["O", 0.2057, 0.8939, 0.8394], ["O", 0.392, 0.835, 0.014], ["Hf", 0.8931, 0.4177, 0.5866], ["O", 0.3531, 0.0405, 0.0902], ["Hf", 0.6523, 0.3225, 0.175], ["O", 0.8678, 0.0575, 0.1049], ["O", 0.6309, 0.3192, 0.8027], ["Hf", 0.4289, 0.9035, 0.1761], ["Hf", 0.5334, 0.4512, 0.9111], ["O", 0.4063, 0.2929, 0.9302], ["Hf", 0.1308, 0.5599, 0.4362], ["O", 0.3123, 0.7758, 0.2693], ["O", 0.2598, 0.6174, 0.1137], ["O", 0.1069, 0.7448, 0.3828], ["O", 0.1057, 0.5479, 0.2765], ["O", 0.0275, 0.2714, 0.6404], ["Hf", 0.161, 0.9362, 0.678], ["O", 0.8283, 0.2488, 0.5091], ["O", 0.7495, 0.8873, 0.8056], ["Hf", 0.0606, 0.3376, 0.8068], ["O", 0.5137, 0.6601, 0.2025], ["O", 0.9789, 0.7992, 0.2203], ["Hf", 0.8811, 0.0233, 0.8384], ["O", 0.032, 0.5597, 0.5856], ["O", 0.0344, 0.6366, 0.055], ["O", 0.4731, 0.5342, 0.5176], ["O", 0.1363, 0.3026, 0.9608], ["O", 0.7628, 0.2725, 0.3058], ["Hf", 0.9577, 0.8646, 0.386], ["Hf", 0.1564, 0.5037, 0.0012], ["O", 0.8167, 0.6111, 0.6926], ["O", 0.4941, 0.1436, 0.7364], ["Hf", 0.459, 0.6649, 0.3754], ["Hf", 0.9181, 0.1099, 0.5748], ["O", 0.8774, 0.7403, 0.506], ["Ga", 0.5491, 0.3123, 0.6705], ["Ga", 0.2765, 0.9498, 0.9733], ["Hf", 0.4339, 0.3712, 0.4403], ["O", 0.3177, 0.218, 0.4364], ["O", 0.645, 0.6818, 0.3927], ["O", 0.0712, 0.1699, 0.4567], ["O", 0.0528, 0.0018, 0.2857], ["Ga", 0.9178, 0.3187, 0.3436], ["O", 0.9911, 0.4179, 0.4368], ["O", 0.1501, 0.8588, 0.0631], ["Hf", 0.974, 0.2362, 0.0695], ["Ga", 0.1223, 0.1532, 0.3074], ["O", 0.3105, 0.88, 0.6039], ["O", 0.271, 0.1885, 0.2315], ["O", 0.9669, 0.9176, 0.9467], ["O", 0.8845, 0.3812, 0.7596], ["Ga", 0.6769, 0.2209, 0.435], ["Hf", 0.6153, 0.0154, 0.7525], ["O", 0.0099, 0.2543, 0.239], ["Hf", 0.8497, 0.5614, 0.046], ["Hf", 0.472, 0.8012, 0.6407], ["O", 0.7252, 0.4618, 0.9429], ["O", 0.0932, 0.5011, 0.8416], ["O", 0.3703, 0.6596, 0.7247], ["O", 0.5879, 0.307, 0.5226], ["O", 0.4729, 0.8152, 0.4725], ["O", 0.3876, 0.315, 0.6116], ["O", 0.9959, 0.0189, 0.7085], ["O", 0.7705, 0.4661, 0.1763], ["Hf", 0.3925, 0.5137, 0.1494], ["Hf", 0.7765, 0.305, 0.8838], ["O", 0.1032, 0.1156, 0.0857], ["O", 0.9318, 0.1967, 0.8943], ["O", 0.4898, 0.8693, 0.7964], ["O", 0.7849, 0.1056, 0.6999], ["O", 0.7861, 0.8733, 0.3129], ["Hf", 0.6512, 0.922, 0.4309], ["O", 0.384, 0.4951, 0.3203], ["Hf", 0.0089, 0.9505, 0.1199], ["Ga", 0.7213, 0.6395, 0.5332], ["O", 0.7778, 0.7027, 0.0993], ["Hf", 0.6906, 0.063, 0.071], ["O", 0.1078, 0.9156, 0.5093], ["Hf", 0.0597, 0.7625, 0.9073], ["O", 0.8797, 0.6805, 0.895], ["O", 0.5781, 0.6412, 0.8806], ["O", 0.8449, 0.9862, 0.4798], ["O", 0.2129, 0.675, 0.9105], ["Hf", 0.6795, 0.7637, 0.2127], ["O", 0.4807, 0.4505, 0.7446], ["O", 0.5534, 0.869, 0.2926], ["Hf", 0.1967, 0.2517, 0.5644], ["O", 0.0465, 0.7803, 0.7286], ["O", 0.5288, 0.4167, 0.09], ["O", 0.3563, 0.9858, 0.3312], ["O", 0.9694, 0.4147, 0.0336], ["Hf", 0.34, 0.2096, 0.7916], ["O", 0.2902, 0.6648, 0.4788], ["O", 0.2598, 0.3862, 0.1095], ["Ga", 0.9598, 0.6888, 0.6338], ["O", 0.2555, 0.1061, 0.9085], ["O", 0.603, 0.9507, 0.603], ["Hf", 0.3483, 0.5028, 0.6464], ["O", 0.5988, 0.0792, 0.402], ["O", 0.7003, 0.0907, 0.9027], ["O", 0.231, 0.1138, 0.6732], ["Hf", 0.2658, 0.8494, 0.4375], ["O", 0.7715, 0.2531, 0.0576], ["O", 0.2369, 0.431, 0.5119], ["Hf", 0.7305, 0.7071, 0.7996], ["O", 0.3843, 0.538, 0.9604], ["O", 0.63, 0.714, 0.6395]]}, "run_times": ["r²SCAN and HSE06 on the channel's crystal in our DFT code (8 atoms): 322 s on 16 vCPUs (Intel Xeon).", "melt, quench and vibrations of the glass with PET-MAD, 6 runs (116 atoms): 2,748 to 3,529 s each on 4 vCPUs (AMD EPYC).", "r²SCAN relaxation of the glass in our DFT code, 6 runs (116 atoms): 183 to 1,103 s each on 16 vCPUs (AMD EPYC).", "levels of the glass in our DFT code, once with HSE06 and twice with dielectric-dependent PBE0, 6 runs (116 atoms): 951 to 1,694 s each on 16 vCPUs (AMD EPYC).", "melt and quench of the insulator on the channel with PET-MAD, 10 runs (245 atoms): 1,240 to 1,692 s each on 16 vCPUs (AMD EPYC).", "r²SCAN relaxation of the stack in our DFT code, 10 runs (245 atoms): 242 to 1,433 s each on 16 vCPUs (AMD EPYC, Intel Xeon)."]}